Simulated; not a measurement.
{"formula": "CaCu4P2", "space_group": "P4_2/mnm", "property": "optical response and colour of a metal", "method": {"name": "r²SCAN", "program": "dft", "known_error": "In our tests on 21 metals, its reflectance near 633 nm missed the measured one by 4 percentage points in the median, but by 19 to 28 in copper, TiN and AuAl₂, and in an earlier test by 38 in VN."}, "notes": ["The spectrum is that of independent particles, without local fields or spin–orbit coupling. The free electrons' damping isn't calculated, but taken as 0.1 eV. The transitions between bands are smeared by 0.1 eV, and their lifetimes, which would smooth peaks and dips, are left out.", "A reflectance is a flat surface's at normal incidence, and the colour is that of its mirror reflection in daylight. They and ε are means over polarisations. The film is free-standing and has that mean ε, and the sunlight is AM1.5G. The sphere is far smaller than the wavelength, and a value for a range is a mean over photon energy.", "r²SCAN puts the filled d bands of Cu too high, so any transitions from them begin too low, in a true metal by some tenths of an eV.", "The lowest plasmon is taken as the first energy at which ε₁ rises through zero with an ε₂ under 2, or under 5 if that zero is sharp. The strongest peak of energy loss can lie far higher. Over 8 eV ε₁ often grazes zero, so the plasmon can be many eV wide, and another zero could have counted. Its energy hasn't been tested against measurement."], "caution": "The crystal's structure or ground state is in some doubt; see the notes after the results.", "structure": {"cell": {"a": 7.256, "c": 3.769}, "sites": [["Ca", "2a", 0, 0, 0], ["Cu", "8i", 0.1639, 0.5834, 0], ["P", "4f", 0.2805, 0.2805, 0]], "relaxed_in": "r²SCAN", "starting_structure": "a calculated one from the Materials Project"}, "values": {"unscreened_plasma_energy_of_free_electrons_eV": 3.1, "least_unscreened_plasma_energy_over_polarisations_eV": 2.55, "polarisation_of_plasmon_and_onset": "along c", "lowest_plasmon_eV": 16.63, "interband_onset_eV": null, "reflectance_percent": {"450 nm": 45, "550 nm": 48, "633 nm": 45, "650 nm": 45}, "permittivity_at_633_nm": {"ε1": 8.5, "ε2": 16}, "interband_ε2": {"0.5 eV": 11, "0.75 eV": 7.8, "1 eV": 13, "1.25 eV": 22, "1.5 eV": 16, "2 eV": 16, "3 eV": 12, "5 eV": 7.4}, "colour_CIELAB": {"L*": 74, "a*": -3, "b*": 2, "C*": 4}, "sunlight_absorbed_by_an_opaque_piece_percent": 53, "daylight_through_a_10_nm_film_percent": 26, "width_of_hyperbolic_range_eV": 0.03, "absorption_of_a_small_sphere_in_water_um2_per_um3": {"400 to 700 nm": 14, "700 to 1350 nm": 5.7}, "mean_interband_ε2_from_800_to_2500_nm": 14}, "ground_state": {"method": "r²SCAN", "program": "dft", "energy_above_hull_meV_per_atom": 0, "magnetic_order": "none"}, "notes_on_the_results": {"notes": ["The free electrons' plasma energy is 3.10 eV (2.6 across c and 4.0 along c). The plasmon is given for light polarised along c, where the crystal conducts best. That polarisation's ε₁ first rises through zero at 0.89 eV, but with an ε₂ of 13 that is too damped to count as a plasmon. The lowest zero that is sharp, or has little loss, is the plasmon at 16.63 eV.", "Up to 8 eV, the mean ε₂ of the transitions between bands has local peaks of 23 at 1.2 eV and 18 at 2.2 eV. For light polarised along c, the ε₂ of the transitions between bands is already over 1 at 0.3 eV, the lowest energy that is looked at, so no onset is given. A clear window, in which it stays under 1 just above the plasmon, is looked for only where the plasmon lies under 5 eV.", "At 633 nm, depending on the polarisation, it reflects 46% across c and 42% along c, a contrast of 4 points.", "Between 0.5 and 5 eV, a small sphere of it in water absorbs with its most prominent peak at 1.52 eV, where its cross-section for each volume is 8.5 μm² per μm³ and ε is 1.6 + 9.2i for the polarisation that absorbs most. By 5 eV that cross-section has risen further, to 58. The sphere's plasmon needs ε₁ near −3.5 and a small ε₂.", "From 0.58 eV to 0.88 eV, ε₁ is negative for one polarisation and positive for another, and that is the widest of several such stretches. But to count as hyperbolic it has to be larger in size than ε₂ in both, and no such range is 0.05 eV wide. Within that stretch it comes nearest at 0.72 eV, where ε is 11 + 9.1i across c and −14 + 12i along c.", "The remaining notes are on the crystal's structure and ground state.", "Learned potentials relaxed some other structures of this formula and put them higher, and DFT didn't calculate them, so one may still be lower."]}, "run_times": {"this_property": ["r²SCAN single point with independent-particle optics (14 atoms, 300 k-points, 72 empty bands): 23 min on 4 vCPUs (AMD EPYC)."]}}